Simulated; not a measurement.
{"formula": "BaZn4", "space_group": "I4/mmm", "property": "plasma frequency and Fermi velocity", "method": {"name": "r²SCAN", "program": "The DFT code and BoltzTraP2 26.3.1", "known_error": "In our tests on 28 metals, its plasma frequencies missed the measured ones by 13% in the median and were mostly too high, most of all in the magnets Fe and FeSn, at 1.7 and 2.6 times the measured."}, "notes": ["BoltzTraP2 interpolated the bands from 444 irreducible k-points. The sums over the Fermi surface are at 300 K, without spin–orbit coupling. The plasma frequency is Drude's, unscreened. All electrons are taken to have one mean free path λ, which isn't calculated. Correlations that make electrons heavier are left out."], "structure": {"cell": {"a": 4.485, "c": 10.945}, "sites": [["Ba", "2a", 0, 0, 0], ["Zn", "4d", 0, 0.5, 0.25], ["Zn", "4e", 0, 0, 0.3666]], "relaxed_in": "r²SCAN", "starting_structure": "a calculated one from the Open Quantum Materials Database"}, "values": {"plasma_frequency_eV": 4.92, "rms_fermi_velocity_1e5_m_per_s": 5.96, "resistivity_times_mean_free_path_1e-16_ohm_m2": 13.7, "lowest_plasma_frequency_eV": 4.38, "highest_plasma_frequency_eV": 5.17, "resistivity_times_mean_free_path_along_best_axis_1e-16_ohm_m2": 12.2, "resistivity_times_mean_free_path_along_worst_axis_1e-16_ohm_m2": 17.9}, "ground_state": {"method": "r²SCAN", "program": "dft", "energy_above_hull_meV_per_atom": 60, "magnetic_order": "none"}, "notes_on_the_results": {"notes": ["The plasma frequency is 5.17 eV in the ab plane and 4.38 along c, with a root mean square of 4.92. On their own k-mesh, these sums have 0.57 states per eV and atom at the Fermi level.", "The resistivity times λ is 12.2 × 10⁻¹⁶ Ω m² in the ab plane and 17.9 along c, with a harmonic mean of 13.7."]}, "run_times": {"this_property": ["r²SCAN single point with band energies, 4 runs (5 atoms, 400 k-points): from 10 s (bands at 89 k-points) to 19 s (bands at 320 k-points) on 4 vCPUs (AMD EPYC), summing to 56 s.", "r²SCAN single point with band energies (5 atoms, 400 k-points, bands at 444 k-points): 8 s on 16 vCPUs (AMD EPYC).", "BoltzTraP2, band interpolation and Boltzmann transport, 3 runs (5 atoms, 5 bands): from 8 s (89 irreducible k-points) to 11 s (444 irreducible k-points) on 4 vCPUs (AMD EPYC), summing to 28 s.", "Together these used 7.7 vCPU-minutes."]}}